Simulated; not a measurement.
{"material": "amorphous SiO₂/largely crystalline HfO₂ with an oxide layer of 75% Pb and 25% Sm", "family": "dipole layers between amorphous silica and largely crystalline hafnia", "design": {"dopant": "Pb", "codopant": "Sm", "share": 25}, "added_cations_1e14_per_cm2": {"Pb": 5.44, "Sm": 1.81}, "method": "Learned potentials made this structure. NEP89 quenched the two films, and PET-MAD relaxed them, and then, with every mass set to 25 u, melted the middle of the stack at 5000 K, held it at 3200 K for 4.5 ps, cooled it to 1400 K in 9 ps and then to 100 K, and relaxed it. r²SCAN in our DFT code at 500 eV (PAW, Γ point, dipole correction) then relaxed it for up to 12 steps, towards 0.12 eV/Å. Atoms tagged 0 stayed where the potentials put them, and those tagged 2 moved as one body. The undoped stacks' and crystalline oxides' values were calculated beforehand in our DFT code, with the same PAW files. A threshold shift is the vacuum step of a blank, which is the same stack with a layer of HfO₂, less this stack's. The learned potential is poor for open 4f shells, so it melted Y in place of Sm, and only the DFT relaxation tells the two apart. There Sm is trivalent, with its 4f electrons held in the core, so their levels are left out of the gap.", "check_against_measurements": "This method missed its check: for six elements, differences between mean shifts were 0.32 V off, where 0.25 was allowed and predicting no change gives 0.44. That supports a large change's direction, and not its size. The other quantities are unchecked. No measured shift was compared for Pb. No measured shift was compared for Sm.", "limits": "There is no silicon channel, gate metal or fixed charge, and the layer was put at the interface by hand. The potentials have no explicit long-range electrostatics. PET-MAD's energies favour large dipoles more than r²SCAN's do, so it probably exaggerates differences between layers. The slab's free faces can set its gap. The melt's height is fixed by an assumed volume for each oxide, which the added thickness mostly repeats.", "note": "This is one small glass. Its step scatters from glass to glass by 0.6 to 1.2 V, depending on the layer, so only the mean of many is a prediction. A state's shares are as our DFT code divides it among the atoms, and another division would give other shares.", "caution": "Some of these results are doubtful; see the notes after them.", "zero_of_the_shifts": "The blank only adds HfO₂ to HfO₂, which should shift nothing, yet its vacuum step lies 0.26 ± 0.05 V from that of the stack with no layer, for an unknown cause. So the zero of these shifts is unsure by about that much, and those from the blank were mostly more negative than the measured ones.", "threshold_shift_of_all_cells_V": {"mean": -0.701, "standard_error": 0.072, "cells": 126, "mean_from_the_stack_with_no_layer": -0.436}, "r2SCAN": {"vacuum_step_hafnia_less_silica_eV": -0.034, "slab_gap_eV": 3.105, "highest_filled_state_shares": {"O": 0.95, "Si": 0.0, "Hf": 0.05, "Pb": 0.0, "Sm": 0.0}, "lowest_empty_state_shares": {"O": 0.43, "Si": 0.04, "Hf": 0.0, "Pb": 0.52, "Sm": 0.0}, "threshold_shift_V": -1.559, "largest_force_left_eV_per_angstrom": 2.21, "dopants": {"Pb": {"effective_coordination_number": 3.85, "oxygen_bond_angstrom": 2.388, "share_of_its_oxygens_on_Si": 0.5, "share_of_its_oxygens_on_Hf": 0.55}, "Sm": {"effective_coordination_number": 5.29, "oxygen_bond_angstrom": 2.349, "share_of_its_oxygens_on_Si": 0.42, "share_of_its_oxygens_on_Hf": 0.67}}, "Si_O_Si_bridges": 42, "oxygens_on_one_Si": 12, "O_O_bonds": 0}, "structure_from_the_learned_potentials": {"cell_angstrom": [10.5, 10.5, 29.0], "elements": "O O O Si O Si O Si O O O Si Si O Si O Si O O Si O O O Si Si O O O Si Si O Si O Si O Si O Si O Si O O Si O Si O O O O Si O O O O O O O O O O Si O Si O Si O O O O O Si O O O O O Hf O Hf Hf Hf Hf O O O O Hf O O Hf O O Hf O O Hf O O Hf O O O Hf O O O O Hf O Hf Hf O O O Hf O Hf O Hf O Hf O O Hf O O O O O O O O O O Hf Hf O Hf O Hf O O Hf O O Pb Sm O Pb O Pb O Pb Sm O O Pb O O Pb O", "tags": "00010110010111000001011011011100011010101001101101001010110000110101000111112111221121212222221222112111212122122211121211122221211211212212211211111111111111111", "positions_angstrom": [[5.747, 2.725, 7.368], [1.735, 3.892, 5.4], [0.318, 4.396, 7.546], [6.522, 2.779, 8.798], [6.294, 5.914, 7.228], [5.107, 2.188, 11.543], [0.956, 3.901, 10.132], [0.259, 4.372, 5.919], [9.318, 0.576, 5.138], [5.85, 2.432, 15.378], [5.131, 6.697, 5.132], [3.662, 6.058, 14.521], [0.316, 5.01, 9.04], [1.094, 8.345, 12.661], [8.843, 1.992, 5.798], [10.344, 5.91, 5.515], [7.461, 5.685, 8.33], [9.013, 8.357, 5.778], [1.593, 8.544, 7.502], [6.815, 8.285, 10.21], [6.5, 4.325, 5.177], [5.576, 8.95, 9.449], [9.262, 7.326, 12.041], [5.953, 2.95, 5.779], [1.578, 7.811, 8.977], [6.503, 8.071, 11.76], [3.918, 0.04, 8.365], [9.48, 5.461, 9.788], [4.87, 3.138, 14.348], [4.196, 8.954, 8.683], [9.634, 3.344, 5.308], [9.035, 6.769, 5.98], [1.346, 0.962, 8.17], [2.53, 2.191, 12.809], [5.621, 2.951, 10.162], [6.416, 5.857, 5.599], [0.501, 8.096, 10.16], [2.049, 9.017, 6.019], [7.249, 1.36, 9.058], [10.226, 0.905, 8.201], [7.083, 6.755, 9.563], [4.352, 7.884, 7.471], [3.193, 3.701, 6.128], [1.508, 6.187, 8.866], [0.466, 4.209, 11.685], [0.735, 9.336, 5.162], [3.021, 8.283, 9.627], [3.514, 2.616, 11.544], [9.304, 1.963, 7.367], [8.146, 0.558, 10.141], [8.743, 6.346, 7.552], [9.842, 10.011, 7.474], [0.964, 5.816, 11.779], [4.4, 3.028, 5.214], [3.527, 6.335, 12.91], [3.531, 5.275, 6.609], [3.459, 2.32, 14.146], [1.425, 3.381, 12.709], [7.236, 1.981, 5.463], [2.794, 10.474, 6.127], [9.833, 9.723, 5.874], [7.792, 6.409, 5.024], [0.302, 7.345, 11.659], [7.924, 1.021, 11.676], [3.943, 6.858, 6.235], [9.708, 0.885, 9.735], [7.516, 4.09, 8.647], [1.936, 0.711, 12.801], [2.828, 7.73, 5.421], [3.059, 2.506, 7.25], [2.815, 0.906, 7.479], [7.973, 9.438, 10.03], [7.913, 0.963, 16.312], [7.847, 6.566, 18.497], [0.126, 6.538, 17.761], [2.295, 3.083, 20.262], [0.533, 5.645, 23.545], [7.612, 2.637, 18.135], [7.712, 1.636, 19.878], [0.457, 9.355, 19.536], [2.284, 8.31, 22.44], [7.532, 5.646, 23.545], [9.568, 0.489, 19.723], [5.436, 8.135, 17.91], [7.533, 6.898, 21.962], [4.072, 5.54, 19.325], [9.282, 8.309, 22.443], [5.932, 2.886, 20.354], [7.53, 4.174, 22.158], [5.779, 3.058, 22.447], [0.531, 9.424, 22.158], [9.281, 4.498, 23.972], [7.534, 0.393, 23.551], [7.53, 1.647, 21.97], [0.302, 2.649, 17.937], [0.532, 0.392, 23.552], [5.787, 9.746, 23.973], [2.282, 4.496, 23.975], [9.209, 9.892, 15.919], [4.618, 2.749, 17.965], [7.535, 9.427, 22.154], [0.427, 9.375, 17.494], [9.161, 2.634, 16.833], [6.762, 0.148, 18.825], [5.777, 1.69, 23.924], [4.474, 4.647, 14.686], [2.28, 6.938, 23.913], [0.544, 2.063, 19.822], [5.782, 6.941, 23.915], [4.031, 5.646, 23.543], [5.895, 1.427, 17.169], [4.029, 4.172, 22.155], [9.28, 9.744, 23.976], [9.284, 1.688, 23.924], [8.936, 6.534, 16.8], [5.289, 0.648, 11.853], [4.452, 8.85, 16.31], [2.28, 1.686, 23.926], [1.374, 7.569, 16.427], [5.78, 4.5, 23.969], [3.961, 7.481, 19.462], [4.212, 0.279, 17.048], [2.944, 7.89, 17.683], [2.28, 3.055, 22.45], [0.532, 6.897, 21.96], [4.032, 6.898, 21.96], [2.285, 9.744, 23.971], [9.261, 2.982, 20.35], [9.284, 6.939, 23.917], [9.255, 8.314, 20.138], [5.709, 8.195, 20.327], [0.532, 1.646, 21.968], [8.057, 8.637, 17.033], [2.168, 8.319, 20.232], [9.28, 3.058, 22.449], [4.184, 3.607, 19.645], [4.029, 1.647, 21.968], [5.785, 8.31, 22.441], [1.653, 0.488, 19.174], [4.034, 0.393, 23.551], [4.037, 9.426, 22.157], [5.515, 9.731, 14.844], [7.157, 8.527, 18.906], [0.532, 4.172, 22.158], [5.71, 3.076, 12.856], [10.388, 10.259, 12.33], [1.868, 0.567, 16.971], [8.92, 4.538, 16.221], [8.223, 2.369, 13.492], [10.438, 1.088, 15.858], [3.204, 9.111, 13.245], [4.578, 7.235, 15.101], [7.947, 5.659, 11.646], [6.639, 9.819, 13.079], [9.472, 3.886, 12.168], [8.676, 10.09, 13.991], [9.397, 5.914, 20.059], [2.425, 9.238, 15.491], [9.989, 7.823, 15.531], [3.386, 5.413, 11.013], [2.222, 6.16, 15.278]]}, "structure_after_r2SCAN": {"cell_angstrom": [10.5, 10.5, 29.0], "elements": "O O O Si O Si O Si O O O Si Si O Si O Si O O Si O O O Si Si O O O Si Si O Si O Si O Si O Si O Si O O Si O Si O O O O Si O O O O O O O O O O Si O Si O Si O O O O O Si O O O O O Hf O Hf Hf Hf Hf O O O O Hf O O Hf O O Hf O O Hf O O Hf O O O Hf O O O O Hf O Hf Hf O O O Hf O Hf O Hf O Hf O O Hf O O O O O O O O O O Hf Hf O Hf O Hf O O Hf O O Pb Sm O Pb O Pb O Pb Sm O O Pb O O Pb O", "tags": "00010110010111000001011011011100011010101001101101001010110000110101000111112111221121212222221222112111212122122211121211122221211211212212211211111111111111111", "positions_angstrom": [[5.747, 2.725, 7.368], [1.735, 3.892, 5.4], [0.318, 4.396, 7.546], [6.55, 2.766, 8.81], [6.294, 5.914, 7.228], [5.303, 2.497, 11.692], [1.124, 4.312, 10.34], [0.259, 4.372, 5.919], [9.318, 0.576, 5.138], [6.632, 3.553, 15.164], [5.131, 6.697, 5.132], [4.798, 7.312, 14.363], [0.339, 5.081, 9.065], [1.31, 9.318, 12.22], [8.843, 1.992, 5.798], [10.344, 5.91, 5.515], [7.461, 5.685, 8.33], [9.013, 8.357, 5.778], [1.593, 8.544, 7.502], [6.82, 8.216, 10.092], [6.5, 4.325, 5.177], [5.414, 8.836, 9.592], [9.438, 7.885, 12.275], [5.953, 2.95, 5.779], [1.458, 7.891, 8.96], [6.672, 8.096, 11.659], [3.918, 0.04, 8.365], [9.44, 5.479, 9.743], [5.517, 4.189, 14.2], [4.14, 8.946, 8.68], [9.634, 3.344, 5.308], [9.035, 6.769, 5.98], [1.346, 0.962, 8.17], [2.914, 3.076, 13.238], [5.662, 2.952, 10.154], [6.416, 5.857, 5.599], [0.328, 8.372, 9.99], [2.049, 9.017, 6.019], [7.246, 1.321, 9.068], [10.226, 0.905, 8.201], [7.005, 6.682, 9.545], [4.352, 7.884, 7.471], [3.193, 3.701, 6.128], [1.403, 6.31, 8.779], [0.888, 4.917, 11.871], [0.735, 9.336, 5.162], [2.924, 8.32, 9.63], [3.686, 2.741, 11.775], [9.304, 1.963, 7.367], [8.144, 0.332, 10.011], [8.743, 6.346, 7.552], [9.842, 10.011, 7.474], [1.223, 6.585, 11.747], [4.4, 3.028, 5.214], [4.014, 7.633, 12.91], [3.531, 5.275, 6.609], [3.991, 3.502, 14.449], [2.108, 4.461, 12.869], [7.236, 1.981, 5.463], [2.794, 10.474, 6.127], [9.833, 9.723, 5.874], [7.792, 6.409, 5.024], [0.416, 8.086, 11.657], [8.108, 0.429, 11.598], [3.943, 6.858, 6.235], [9.681, 0.819, 9.687], [7.516, 4.09, 8.647], [2.13, 1.718, 13.724], [2.828, 7.73, 5.421], [3.059, 2.506, 7.25], [2.815, 0.906, 7.479], [7.895, 9.285, 9.565], [9.075, 2.418, 15.882], [9.271, 7.99, 18.383], [1.514, 7.831, 17.711], [3.715, 4.666, 20.032], [1.997, 7.252, 23.31], [9.042, 4.049, 17.854], [9.181, 3.178, 19.663], [1.946, 10.962, 19.432], [3.748, 9.917, 22.206], [8.996, 7.253, 23.31], [11.014, 2.081, 19.561], [6.945, 9.458, 17.706], [8.998, 8.506, 21.727], [5.618, 6.987, 19.158], [10.746, 9.916, 22.208], [7.421, 4.434, 20.114], [8.995, 5.782, 21.922], [7.244, 4.666, 22.212], [1.996, 11.032, 21.923], [10.745, 6.105, 23.738], [8.998, 2.001, 23.316], [8.994, 3.255, 21.735], [1.6, 4.265, 17.676], [1.996, 2.0, 23.317], [7.251, 11.354, 23.738], [3.746, 6.103, 23.74], [10.618, 11.145, 15.704], [5.958, 4.048, 17.808], [8.999, 11.034, 21.919], [1.968, 10.725, 17.432], [10.513, 4.097, 16.521], [8.207, 1.621, 18.634], [7.241, 3.298, 23.689], [5.468, 5.809, 14.281], [3.745, 8.546, 23.678], [1.97, 3.682, 19.539], [7.246, 8.548, 23.68], [5.495, 7.253, 23.308], [7.229, 2.713, 17.068], [5.493, 5.78, 21.92], [10.744, 11.352, 23.741], [10.748, 3.296, 23.689], [10.353, 7.908, 16.69], [5.626, 1.066, 12.302], [5.868, 10.082, 16.145], [3.744, 3.293, 23.691], [2.806, 8.895, 16.527], [7.244, 6.107, 23.734], [5.473, 8.922, 19.354], [5.67, 1.438, 16.896], [4.47, 9.211, 17.586], [3.744, 4.663, 22.215], [1.996, 8.505, 21.725], [5.497, 8.506, 21.725], [3.749, 11.351, 23.736], [10.69, 4.588, 20.104], [10.749, 8.546, 23.682], [10.698, 9.901, 19.894], [7.18, 9.768, 20.117], [1.996, 3.253, 21.733], [9.504, 10.043, 16.878], [3.655, 9.899, 20.03], [10.744, 4.665, 22.214], [5.636, 5.057, 19.449], [5.493, 3.254, 21.733], [7.249, 9.917, 22.206], [3.069, 2.093, 18.901], [5.498, 2.0, 23.316], [5.501, 11.033, 21.922], [7.135, 10.908, 14.772], [8.663, 9.953, 18.77], [1.996, 5.78, 21.923], [5.909, 3.757, 12.623], [10.962, 11.432, 12.021], [3.316, 1.981, 16.664], [10.261, 6.02, 16.011], [8.047, 2.262, 13.828], [11.659, 2.395, 15.859], [3.716, 10.248, 13.054], [5.972, 8.48, 14.586], [8.326, 5.761, 11.774], [7.749, 9.423, 13.144], [10.02, 4.497, 12.539], [9.829, 10.902, 13.895], [10.88, 7.406, 19.949], [3.856, 10.431, 15.363], [11.497, 9.2, 15.466], [3.744, 6.392, 11.271], [3.66, 7.418, 15.523]]}, "notes_on_the_results": {"known_limit": "Where our DFT code holds a lanthanide's 4f shell in the core, it uses pslibrary's PAW files with an added f projector. That projector was set by agreement with VASP, so a repeat in VASP isn't wholly independent. "}, "run_times": ["melt and quench of 2 cells with the learned potential PET-MAD, 64 runs (161 atoms): 2,015 to 6,331 s each on 4 vCPUs (AMD EPYC, Intel Xeon).", "r²SCAN relaxation in our DFT code, 127 runs (161 atoms): 126 to 974 s each on 16 vCPUs (AMD EPYC, Intel Xeon).", "HSE06 single point in our DFT code, 4 runs (161 atoms): 677 to 1,255 s each on 16 vCPUs (AMD EPYC, Intel Xeon)."]}